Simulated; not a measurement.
{"formula": "V4MoS8", "space_group": "P6_3/mmc", "property": "magnetic moments under pressure", "method": {"name": "r²SCAN, from cells of slightly less and more volume with the shape and atoms relaxed, at 0 K", "program": "dft", "known_error": "In our tests of r²SCAN on three strongly magnetic metals, the net moment's fall with pressure was within 12% of the measured one in two of them, but three times too small in YFe₂, and in 29 crystals whose d ln m/d ln V was 1 or more, another meta-GGA found no magnetic order in half, and typically differed by a factor of two in the rest."}, "notes": ["The remaining notes are on the crystal's structure and ground state.", "Without a U, r²SCAN can turn an insulating sulfide or selenide with moments into a metal, as r²SCAN did GaV₄S₈ in our tests, though most such metals had no gap in HSE06 either.", "r²SCAN can give a metal moments that are too large, or that the real one lacks, and can choose the wrong order."], "caution": "The crystal's structure or ground state is in some doubt; see the notes after the results.", "structure": {"cell": {"a": 6.437, "c": 12.025}, "sites": [["Mo", "2a", 0, 0, 0], ["V", "2b", 0, 0, 0.25], ["V", "6h", 0.4919, 0.9838, 0.25], ["S", "4f", "1/3", "2/3", 0.1248], ["S", "12k", 0.1675, 0.335, 0.6298]], "relaxed_in": "r²SCAN", "starting_structure": "a guess, made by putting other elements into a known structure and scaling its cell"}, "values": {"log_moment_slope_with_log_volume": 8.09, "hydrostatic_bulk_modulus_GPa": 77.1}, "ground_state": {"method": "r²SCAN", "program": "dft", "energy_above_hull_meV_per_atom": 128, "magnetic_order": "ferrimagnetic", "kind_of_order_is_decided_in_this_method": false}, "notes_on_the_results": {"notes": ["With 2% less and more volume (steps of 0.02 in ln V), and the shape and atoms relaxed, in the same magnetic order, the pressure changes by +1.64 and −1.44 GPa, which is a bulk modulus of 77.1 GPa. Each 1% of volume changes a by 0.32% and c by 0.36%.", "The integral of the spin density's size, which is 0.35 μB per atom, changes by −16.34% when squeezed and by +16.04% when stretched, so d ln m/d ln V is 8.09. The net moment changes by −0.016 and +0.016 μB per formula unit.", "The remaining notes are on the crystal's structure and ground state.", "The magnetic order is undecided, since the lowest states are too close to rank with confidence.", "In its magnetic order, a distortion shifts atoms by up to 0.01 Å, which is averaged out in the structure that is given."]}, "run_times": {"this_property": ["r²SCAN relaxation in a fixed cell, 6 runs (26 atoms, 216 k-points, spin-polarised): from 2.6 min (2 steps) to 13 min (4 steps) on 16 vCPUs (Intel Xeon), summing to 43 min."]}}